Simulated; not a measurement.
{"formula": "SrCoRhAs2", "space_group": "I-4m2", "property": "orbital make-up of the electronic states", "method": {"name": "r²SCAN, with Löwdin's projections of the states", "program": "our DFT code", "known_error": "In our tests on 61 crystals, our DFT code and VASP agreed within 0.05 eV on a centre and 1 point on a share nine times in ten, but another choice of orbitals often changes a share by 10 to 60% of itself, and typically moves a centre by 0.1 eV, or by 0.3 for an early metal's d and 0.7 for a metal's p."}, "notes": ["Our DFT code projects the states on free atoms' orbitals, made orthogonal by Löwdin's method, and our own script averages over energy, so counts and shares are approximate.", "A shell's centre is the mean energy of the middle 80% of its filled states, over all its element's atoms, and its marks are the means around their 10% and 90% points. Its count includes its share of the bonds, so a formally empty shell has one too.", "Energies are from the Fermi level, and states are counted down to −12 eV, or −17 for As 4s and As 4p. A shell may have gaps between its marks, so its centre is a mean and needn't be a level. Weight in a distant band can pull a mark far out, and the centre too.", "Densities of states are of both spins, and are converged to about 5%, except beside narrow peaks and in dips. Those at the Fermi level are averaged over about 0.1 eV, so beside a steep edge they take in its tail.", "The rest of the states lies in shells that aren't named, such as most elements' outer s, or in no orbital, as between the atoms. Most metals' empty p shells aren't projected on, so their neighbours' counts and shares take in part of that weight.", "The empty d shell of Sr is projected on for the shares, and not for the counts.", "The d shell of Sr is wide enough to take in part of the neighbours' states, so its weight at the Fermi level can be too high.", "The remaining notes are on the crystal's structure and ground state.", "r²SCAN puts the magnetic metals Cr, Fe and Co too low in energy beside many of their compounds, so one that has been made can seem unstable, most of all where that element is among its competing phases.", "r²SCAN can give a metal moments that are too large, or that the real one lacks, and can choose the wrong order."], "values": {"filled_shells": {"Co 3d": {"electrons_per_atom": 7.9, "centre_eV": -2.26, "lower_mark_eV": -4.2, "upper_mark_eV": -0.8}, "Rh 4d": {"electrons_per_atom": 8.4, "centre_eV": -3.17, "lower_mark_eV": -5.3, "upper_mark_eV": -1.1}, "As 4s": {"electrons_per_atom": 1.7, "centre_eV": -11.88, "lower_mark_eV": -12.6, "upper_mark_eV": -7.2}, "As 4p": {"electrons_per_atom": 3.9, "centre_eV": -4.06, "lower_mark_eV": -5.8, "upper_mark_eV": -1.1}}, "states_at_the_fermi_level_per_eV_per_atom": 0.43, "mean_states_per_eV_per_atom_in_ranges_from_the_fermi_level": {"−1.5 to 0 eV": 0.71, "−0.3 to 0 eV": 0.45, "0 to 0.3 eV": 0.45, "0 to 1.5 eV": 0.6}, "shares_at_the_fermi_level_percent": {"As 4p": 28, "Co 3d": 27, "Rh 4d": 20, "Sr 4d": 16, "As 4s": 2, "the rest": 8}, "states_at_the_fermi_level_per_eV_per_atom_of_its_element": {"Sr 4d": 0.34, "Co 3d": 0.57, "Rh 4d": 0.43, "As 4s": 0.02, "As 4p": 0.29}}, "structure": {"cell": {"a": 4.082, "c": 11.632}, "sites": [["Sr", "2a", 0, 0, 0], ["Co", "2c", 0, 0.5, 0.25], ["Rh", "2d", 0, 0.5, 0.75], ["As", "4e", 0, 0, 0.358]], "relaxed_in": "r²SCAN", "starting_structure": "a calculated one from the Alexandria database"}, "ground_state": {"method": "r²SCAN", "program": "our DFT code", "energy_above_hull_meV_per_atom": 7, "magnetic_order": "antiferromagnetic"}, "notes_on_the_results": {"notes": ["Within 1.5 eV of the Fermi level the density of states, per eV and atom and averaged over about 0.1 eV, is highest (1.35) at −1.25 eV. It stays above half of that from −2.38 to −1.07 eV, which reaches beyond those 1.5 eV. Within 1.5 eV of the Fermi level it is lowest (0.43) at the Fermi level."]}, "run_times": {"this_property": ["Our DFT code, r²SCAN single point with density of states, 2 runs (10 atoms, 294 k-points, 2,028-point k-mesh for the density of states, spin-polarised): 2.5 to 2.6 min each on 16 vCPUs (AMD EPYC).", "Of these, the runs added for the analysis of the shells (methods run: r²SCAN) used 42 vCPU-minutes.", "Of these, the runs added for the analysis of the Fermi level (methods run: r²SCAN) used 40 vCPU-minutes.", "A calculation may also rest on runs that weren't added for it."]}}